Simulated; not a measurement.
{"formula": "Li2ZnSiO4", "space_group": "P2_1/c", "property": "band gap under pressure", "method": {"name": "r²SCAN, from cells of slightly less and more volume with the shape and atoms relaxed, at 0 K", "program": "dft", "known_error": "In our tests of r²SCAN on nine mostly stiff crystals without moments, the gap's dE/d ln V was on average 1.0 eV from the measured one and its dE/dP 7 meV per GPa, though a soft crystal's error per GPa can be many times that."}, "notes": ["The remaining notes are on the crystal's structure and ground state.", "A real form can lie above another if it is made at high pressure or temperature. DFT can also misrank two forms, as r²SCAN puts rutile above anatase, and hcp Co above bcc.", "The gap in r²SCAN is typically 20 to 30% too narrow, by our tests."], "caution": "The crystal's structure or ground state is in some doubt; see the notes after the results.", "structure": {"cell": {"a": 5.023, "b": 10.603, "c": 7.97, "beta": 128.45}, "sites": [["Li", "4e", 0.0388, 0.0761, 0.2405], ["Li", "4e", 0.1843, 0.1634, 0.9944], ["Zn", "4e", 0.3099, 0.665, 0.0003], ["Si", "4e", 0.4345, 0.0874, 0.7471], ["O", "4e", 0.1075, 0.0893, 0.7466], ["O", "4e", 0.2443, 0.6604, 0.5388], ["O", "4e", 0.3252, 0.16, 0.5309], ["O", "4e", 0.4489, 0.0574, 0.2453]], "relaxed_in": "r²SCAN", "starting_structure": "a calculated one from the Materials Project"}, "values": {"gap_slope_with_pressure_meV_per_GPa": 40.7, "gap_slope_with_log_volume_eV": -3.98, "least_direct_gap_slope_with_log_volume_eV": -3.98, "hydrostatic_bulk_modulus_GPa": 97.7}, "ground_state": {"method": "r²SCAN", "program": "dft", "energy_above_hull_meV_per_atom": 6, "band_gap_eV": 4.58, "magnetic_order": "none"}, "notes_on_the_results": {"notes": ["With 2% less and more volume (steps of 0.02 in ln V), and the shape and atoms relaxed, the pressure changes by +2.04 and −1.87 GPa, which is a bulk modulus of 97.7 GPa. Each 1% of volume changes a by 0.42%, b by 0.24% and c by 0.41%, and the angles too.", "The r²SCAN gap changes by +80 meV when squeezed and by −79 meV when stretched, so dE/d ln V is −3.98 eV and dE/dP is 40.7 meV per GPa.", "The gap stays direct, so the least direct gap has nearly the same slope.", "The remaining notes are on the crystal's structure and ground state.", "The crystal lies 6 meV per atom above another structure of this formula, one from OQMD in space group Pc."]}, "run_times": {"this_property": ["r²SCAN relaxation in a fixed cell, 9 runs (32 atoms, 120 k-points): from 13 s (1 step) to 33 s (5 steps) on 16 vCPUs (AMD EPYC), summing to 3.4 min.", "r²SCAN single point with band energies, 3 runs (32 atoms, 36 k-points, bands at 48 k-points): 12 to 16 s each on 16 vCPUs (AMD EPYC), summing to 42 s.", "Together these used 66 vCPU-minutes."]}}